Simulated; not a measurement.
{"formula": "Ba2Au4Zn3Al", "space_group": "P-4m2", "property": "electric field gradients and quadrupole couplings", "method": {"name": "r²SCAN", "program": "dft", "known_error": "These runs use's own PAW data, which differ from the ground state's."}, "notes": ["The gradients are for atoms at rest. Vzz is the tensor's principal value of largest size. A coupling is the size of eQVzz/h, for the isotope's tabulated quadrupole moment Q (Stone, IAEA, INDC(NDS)-0833, 2021). A site's number counts its element's sites in the structure's order.", "Spin–orbit coupling is left out, which can move the gradients at and beside Au. In our tests it moved some heavy elements' by next to nothing, and Bi's in Bi₂Se₃ by over half."], "caution": "Some of these results are doubtful; see the notes after them.", "values": {"sites": {"Ba": {"Vzz_1e21_V_per_m2": 2.41, "asymmetry": 0.41, "isotope": "137Ba", "quadrupole_coupling_size_MHz": 13.8, "highest_NQR_line_MHz": 7.08}, "Au1": {"Vzz_1e21_V_per_m2": 22.9, "asymmetry": 0.0, "Vzz_axis": "along c", "isotope": "197Au", "quadrupole_coupling_size_MHz": 303, "highest_NQR_line_MHz": 152}, "Au2": {"Vzz_1e21_V_per_m2": 22.5, "asymmetry": 0.0, "Vzz_axis": "along c", "isotope": "197Au", "quadrupole_coupling_size_MHz": 298, "highest_NQR_line_MHz": 149}, "Au3": {"Vzz_1e21_V_per_m2": 11.9, "asymmetry": 0.67, "Vzz_axis": "at right angles to c", "isotope": "197Au", "quadrupole_coupling_size_MHz": 157, "highest_NQR_line_MHz": 84.1}, "Zn1": {"Vzz_1e21_V_per_m2": 5.22, "asymmetry": 0.0, "isotope": "67Zn", "quadrupole_coupling_size_MHz": 15.4, "highest_NQR_line_MHz": 4.62}, "Zn2": {"Vzz_1e21_V_per_m2": -2.2, "asymmetry": 0.12, "isotope": "67Zn", "quadrupole_coupling_size_MHz": 6.5, "highest_NQR_line_MHz": 1.94}, "Al": {"Vzz_1e21_V_per_m2": 0.1, "asymmetry": 0.0, "isotope": "27Al", "quadrupole_coupling_size_MHz": 0.367, "highest_NQR_line_MHz": 0.11}}}, "structure": {"cell": {"a": 4.709, "c": 10.231}, "sites": [["Ba", "2g", 0, 0.5, 0.2419], ["Au", "1a", 0, 0, 0], ["Au", "1b", 0.5, 0.5, 0], ["Au", "2g", 0, 0.5, 0.6181], ["Zn", "1c", 0.5, 0.5, 0.5], ["Zn", "2g", 0, 0.5, 0.8783], ["Al", "1d", 0, 0, 0.5]], "relaxed_in": "r²SCAN", "starting_structure": "a calculated one from the Alexandria database"}, "ground_state": {"method": "r²SCAN", "program": "dft", "energy_above_hull_meV_per_atom": 28, "magnetic_order": "none"}, "notes_on_the_results": {"notes": ["By Löwdin's projections in the DFT code, Au1's d orbitals hold 9.77 electrons, and dxy + dx²−y² − (dxz + dyz)/2 − dz² is +0.01, with z along the axis of Vzz; Au2's d orbitals hold 9.77 electrons, and dxy + dx²−y² − (dxz + dyz)/2 − dz² is +0.01, with z along the axis of Vzz; Au3's d orbitals hold 9.68 electrons, and dxy + dx²−y² − (dxz + dyz)/2 − dz² is −0.02, with z along the axis of Vzz. These counts move charge from anions to cations, so they compare only between sites with like neighbours, and to about 0.03 electron. A positive imbalance makes Vzz more positive, but uneven p orbitals, which aren't counted, often outweigh it.", "The gradient at Au1, Au2 and Au3 is less sure than the known error says. Those of linear gold(I) were 11 to 38% too small, and those of square-planar gold(III) up to 1.9 mm/s off, most of all where the measured one is near zero.", "At Ba, Zn1, Zn2 and Al, a coarser mesh of k-points may change the gradient by up to a quarter, or by 0.04 × 10²¹ V/m² where it is small."]}, "run_times": {"this_property": ["r²SCAN single point with electric field gradients (10 atoms, 1,800 k-points): 2.4 min on 4 vCPUs (Intel Xeon).", "r²SCAN single point with electric field gradients on a coarser k-mesh as a check (10 atoms, 784 k-points): 1.8 min on 4 vCPUs (Intel Xeon).", "r²SCAN single point (10 atoms, 384 k-points): 40 s on 4 vCPUs (AMD EPYC).", "Together these used 19 vCPU-minutes."]}}